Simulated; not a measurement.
{"formula": "LaInSnBi", "space_group": "Pmmm", "property": "Mössbauer parameters", "of": {"nucleus": "119Sn"}, "method": {"name": "r²SCAN+rVV10", "program": "dft", "known_error": "In our tests its isomer shifts missed 27 measured ones by 0.12 mm/s on average, and its splittings were typically a quarter off, and too large for tin(II)."}, "notes": ["The parameters are for atoms at rest. Velocities are for the γ ray of 23.87 keV. The splitting has the sign of eQVzz, for the excited level's tabulated quadrupole moment Q of −132 mb (Stone, IAEA, INDC(NDS)-0833, 2021).", "The isomer shift is against CaSnO₃ or SnO₂, from the density at the nucleus by a straight line that is fitted to the measured shifts of 27 sites. How well it ranks similar crystals hasn't been tested.", "Spin–orbit coupling is left out, which can move the gradients at and beside In, Sn and Bi. In our tests it moved some heavy elements' by next to nothing, and Bi's in Bi₂Se₃ by over half."], "structure": {"cell": {"a": 4.729, "b": 4.873, "c": 4.912}, "sites": [["La", "1a", 0, 0, 0], ["In", "1g", 0, 0.5, 0.5], ["Sn", "1d", 0.5, 0, 0.5], ["Bi", "1f", 0.5, 0.5, 0]], "relaxed_in": "r²SCAN+rVV10", "starting_structure": "a calculated one from the Alexandria database"}, "values": {"sites": {"Sn": {"isomer_shift_mm_per_s": 2.5, "quadrupole_splitting_mm_per_s": -1.71, "Vzz_1e21_V_per_m2": 20.0, "asymmetry": 0.42, "Vzz_axis": "along b"}}}, "ground_state": {"method": "r²SCAN+rVV10", "program": "dft", "energy_above_hull_meV_per_atom": 24, "magnetic_order": "none"}, "notes_on_the_results": {"notes": ["By Löwdin's projections, Sn's valence shell holds 1.52 s and 2.51 p electrons, of which the p orbital along the axis of Vzz holds 0.70 electrons, and the two across it 0.91 each on average. These counts move charge from anions to cations, so they compare only between sites with like neighbours, and to about 0.03 electron. In our tests such counts followed large changes of a gradient, but not always those of about 10%. In a few test crystals an s electron was worth about +3.6 mm/s of shift, and a p electron −0.4."]}, "run_times": {"this_property": ["r²SCAN+rVV10 single point with electric field gradients, 2 runs (4 atoms): 14 s (3,456 k-points) and 28 s (8,704 k-points) on 16 vCPUs (AMD EPYC).", "r²SCAN+rVV10 single point (4 atoms, 1,764 k-points): 14 s on 16 vCPUs (AMD EPYC).", "Together these used 15 vCPU-minutes."]}}